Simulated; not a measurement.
{"subject": "Segregation of S in place of Al to the coincidence interface of Al3Sc(111) with two sheets of graphene", "series": ["Guests in place of Al at the coincidence interface of Al3Sc(111) with two sheets of graphene, in which the guest changes", "S in place of Al at the interfaces of Al3Sc (L12), in which the other material or the faces that meet changes"], "method": "Plane-wave PAW r²SCAN+rVV10, at a cutoff of 390 eV, with no spin–orbit coupling, zero-point energy or entropy. The periodic cell has 136 sites and one guest for every 0.87 nm² of the interface, 10.0 Å from its images. Its size is fixed, and its second interface, whose atoms are held, is 15.6 Å away across the Al3Sc. The learned potential PET-MAD proposed forms at the interface from 39 starts. r²SCAN+rVV10 relaxed 11 of those forms, mostly the likeliest to be lowest. The perfect crystal, in a cell of 108 sites, was searched likewise. Throughout, the perfect crystal included, the guest replaces one Al atom. It may prefer another sort of site, which isn't compared here. A guest beside a vacancy wasn't tried, and a large one may lie lower there. Nor was it tried on the sites of the C or inside that, where it may lie lower. Relaxations ran to 0.015 eV/Å, looser than the program's default, on 4 k-points with a Gaussian smearing of 0.25 eV. Each energy is a single point on 28 k-points, at a smearing of 0.15 eV, with a search for lower electronic states, extrapolated to no smearing. In those the program solves a few k-points and interpolates to the rest, which isn't its default, and the search's trials take a coarser mesh. The other cells' meshes are about as dense. The other methods are such single points on r²SCAN+rVV10's lowest structures, scaled to their own volume of Al3Sc: rev-vdW-DF2 (390 eV, lengths × 1.0035) and RPBE+D4 (390 eV, lengths × 0.9961). Neighbours are an element's atoms up to 1.25 times as far as its nearest. A segregation energy is a form's energy less that of the guest's lowest form in the perfect crystal, so a negative one means that the interface binds it. Whether the guest would dissolve or precipitate isn't tested.", "known_errors": "In our tests on 6 cases at interfaces, twice the area moved the lowest segregation energy by 0.04 eV on average (8% of the mean size, and at most 0.11 eV), and the change in the work of separation by 0.07 eV on average (8% of the mean size, and at most 0.18 eV). Harder searches on other potentials found a form over 0.05 eV lower, in the bulk or at the interface, in none of 20 random cases, and on the faces in 4 of 20. None of those tests had a compound wire or SiO2. ", "lab_check": "Too few measurements could be compared to pass or fail our segregation energies at interfaces. Against the only one, a loosely measured enthalpy at Al's interface with Al₂O₃, r²SCAN bound the guest too weakly, by 57% of the measured size.", "clean_interface": {"method": "r²SCAN+rVV10", "surface_cells_of_wire_and_partner": [3, 16], "angle_between_their_shortest_lattice_vectors_deg": 30.0, "wire_strain_percent": 0, "partner_principal_strains_percent": [1.8, 1.8], "wire_thickness_A": 15.6, "partner_thickness_A": 7.0, "wire_atoms_in_a_full_layer": 12, "wire_atoms_added_at_the_interface": 0, "wires_outer_layers": [{"atoms": 12, "spacing_from_the_partners_first_layer_A": 3.65}], "pairs_across_the_interface": {"Al-C": {"shortest_A": 3.61}, "Sc-C": {"shortest_A": 3.73}}, "work_of_separation_J_m2": 0.34, "work_of_parting_one_layer_within_the_wire_J_m2": 2.62, "found_by": "learned potentials' searches over translations and the number of the wire's formula units, with the lowest forms relaxed in r²SCAN+rVV10. The orientation and termination were chosen, and the interface was kept sharp."}, "in_the_perfect_crystal": [{"form": "in place of Al", "r²SCAN+rVV10": {"site_without_the_guest": {"neighbours": "4 Sc at a mean 2.89 Å and 8 Al at a mean 2.89 Å", "Voronoi_volume_A3": 17.0}, "guest_off_that_site_A": 0.5, "guest_to_neighbours_A": {"Al": [2.64, 2.64, 2.65, 2.66], "Sc": [2.8, 2.81, 2.81, 2.83]}, "guest_Voronoi_volume_A3": 16.9, "largest_move_of_the_host_A": 0.12, "guest_Bader_charge_e": -1.68}}], "at_the_interface": [{"form": "in place of Al, 1.6 Å from the plane", "such_places_per_nm2": 3.47, "r²SCAN+rVV10": {"site_without_the_guest": {"neighbours": "6 Al at a mean 2.90 Å, 3 Sc at a mean 2.93 Å and 12 C at a mean 4.26 Å", "Voronoi_volume_A3": 21.3}, "guest_off_that_site_A": 0.88, "guest_to_neighbours_A": {"Al": [2.46, 2.46], "Sc": [2.73, 2.83, 2.84]}, "guest_Voronoi_volume_A3": 21.5, "largest_move_of_the_host_A": 0.26, "guest_Bader_charge_e": -1.57, "segregation_energy_eV": -1.84}}, {"form": "in place of Al, 1.6 Å from the plane (the roomiest site)", "such_places_per_nm2": 3.47, "r²SCAN+rVV10": {"site_without_the_guest": {"neighbours": "6 Al at a mean 2.90 Å, 3 Sc at a mean 2.94 Å and 10 C at a mean 4.16 Å", "Voronoi_volume_A3": 21.4}, "guest_off_that_site_A": 0.88, "guest_to_neighbours_A": {"Al": [2.46, 2.46], "Sc": [2.74, 2.84, 2.84]}, "guest_Voronoi_volume_A3": 21.6, "largest_move_of_the_host_A": 0.25, "guest_Bader_charge_e": -1.57, "segregation_energy_eV": -1.83}}, {"form": "in place of Al, 1.6 Å from the plane", "such_places_per_nm2": 3.47, "r²SCAN+rVV10": {"site_without_the_guest": {"neighbours": "6 Al at a mean 2.90 Å, 3 Sc at a mean 2.94 Å and 10 C at a mean 4.16 Å", "Voronoi_volume_A3": 21.4}, "guest_off_that_site_A": 0.85, "guest_to_neighbours_A": {"Al": [2.46, 2.46], "Sc": [2.74, 2.84, 2.84]}, "guest_Voronoi_volume_A3": 21.7, "largest_move_of_the_host_A": 0.22, "guest_Bader_charge_e": -1.57, "segregation_energy_eV": -1.83}}, {"form": "in place of Al, 4.2 Å from the plane", "such_places_per_nm2": 3.47, "r²SCAN+rVV10": {"site_without_the_guest": {"neighbours": "8 Al at a mean 2.91 Å and 4 Sc at a mean 2.89 Å", "Voronoi_volume_A3": 17.2}, "guest_to_neighbours_A": {"Sc": [2.59, 2.65, 2.69, 2.7], "Al": [2.89, 2.89, 3.04, 3.04, 3.15, 3.15, 3.16, 3.17]}, "guest_Voronoi_volume_A3": 17.1, "largest_move_of_the_host_A": 0.4, "guest_Bader_charge_e": -1.44, "segregation_energy_eV": -0.87}}, {"form": "in place of Al, 4.2 Å from the plane (the tightest site)", "such_places_per_nm2": 3.47, "r²SCAN+rVV10": {"site_without_the_guest": {"neighbours": "8 Al at a mean 2.91 Å and 4 Sc at a mean 2.89 Å", "Voronoi_volume_A3": 17.2}, "guest_off_that_site_A": 0.53, "guest_to_neighbours_A": {"Sc": [2.6, 2.75, 2.76, 2.77], "Al": [2.63, 2.63, 2.81, 2.81]}, "guest_Voronoi_volume_A3": 16.8, "largest_move_of_the_host_A": 0.38, "guest_Bader_charge_e": -1.64, "segregation_energy_eV": -0.87}}, {"form": "in place of Al, 4.2 Å from the plane", "such_places_per_nm2": 3.47, "r²SCAN+rVV10": {"site_without_the_guest": {"neighbours": "8 Al at a mean 2.91 Å and 4 Sc at a mean 2.89 Å", "Voronoi_volume_A3": 17.2}, "guest_off_that_site_A": 0.52, "guest_to_neighbours_A": {"Sc": [2.6, 2.75, 2.75, 2.76], "Al": [2.63, 2.64, 2.82, 2.83]}, "guest_Voronoi_volume_A3": 16.8, "largest_move_of_the_host_A": 0.38, "guest_Bader_charge_e": -1.63, "segregation_energy_eV": -0.86}}], "lowest_form": {"segregation_energy_eV": {"r²SCAN+rVV10": -1.84, "rev-vdW-DF2": -1.57, "RPBE+D4": -1.66}, "agreement": "The methods agree on the sign. In r²SCAN+rVV10, rev-vdW-DF2 and RPBE+D4 the interface binds the guest. They span 0.27 eV, or 15% of the largest."}, "cohesion": {"method": "The cell is parted between its two materials by 13 Å of vacuum, with a dipole correction, and relaxed. The change in the work of separation is the guest's energy on the faces less that in its lowest form at the interface (Rice and Wang's measure), so a positive one strengthens it and a negative one embrittles it. This is ideal brittle parting, with no plasticity, and it matters only as far as the guest gathers there. r²SCAN+rVV10 relaxed 4 of the potential's forms on the faces. The two materials stay joined at the cell's second interface.", "lab_check": "This sort missed its lab check, of the sign of a guest's effect on adhesion. With the guest in the lowest form that counted on either face, r²SCAN (in some cases r²SCAN+rVV10) had the right sign in 12 of 13 cases where it lowers a measured adhesion, and in 6 of 11 where it raises one (3 of 11 before we found values on oxides' faces unsound, and stopped counting them). With the guest kept on the wire's face those were 9 of 13 and 9 of 11. Most of the measurements are loose, and a bare face can be far more reactive than a real one.", "with_the_guest_on_the_face_of_the_wire": {"form": "1.6 Å beyond the outermost plane of the face of Al3Sc, with one Al site left empty 3.5 Å away", "r²SCAN+rVV10": {"site_without_the_guest": {"neighbours": "6 Al at a mean 2.91 Å and 3 Sc at a mean 2.94 Å"}, "guest_off_that_site_A": 3.54, "guest_to_neighbours_A": {"Al": [2.31, 2.38], "Sc": [2.44]}, "largest_move_of_the_host_A": 0.22, "guest_Bader_charge_e": -1.53, "change_in_work_function_eV": 0.01, "segregation_energy_eV": -2.01}, "change_in_work_of_separation_eV_per_guest": {"r²SCAN+rVV10": -0.17, "rev-vdW-DF2": -0.07, "RPBE+D4": 0.03}, "at_this_coverage": {"r²SCAN+rVV10": {"J_m2": -0.03, "percent_of_the_clean_work": -9.3}}, "agreement": "In r²SCAN+rVV10 and rev-vdW-DF2 it lowers the work of this parting, which may not be the easiest. In RPBE+D4 the value is within 0.05 eV of zero. They span 0.20 eV, or 118% of the largest.", "on_another_form": "In RPBE+D4 the change is that of another of r²SCAN+rVV10's forms there, which lies lower in that method."}, "with_the_guest_on_the_face_of_the_other_material": "No form there counted, so there's no value, though that parting may be the easier one."}, "structure": {"about": "The lowest form at the interface, relaxed in r²SCAN+rVV10, in Å, from the guest outwards. The interface is normal to z.", "cell": [[8.655, 4.997, 0.0], [-8.655, 4.997, 0.0], [0.0, 0.0, 22.606]], "atoms": "S 0.00 0.00 0.00; Al -1.49 1.94 -0.21; Al 1.50 1.94 -0.21; Sc 0.01 0.80 -2.61; Sc -2.72 -0.73 -0.32; Sc 2.73 -0.73 -0.32; Al -1.46 -1.67 -2.71; C -0.58 0.59 3.41; Al 1.47 -1.67 -2.71; C 0.86 0.60 3.41; Al 1.46 -3.30 -0.26; Al -1.45 -3.30 -0.26; C -1.30 -0.65 3.39; C 1.58 -0.65 3.39; C -0.58 -1.90 3.40; C 0.86 -1.90 3.40; Al -2.87 0.89 -2.64; Al 2.88 0.89 -2.64; C -1.30 1.84 3.41; C 1.58 1.84 3.41; Sc 0.00 4.32 -0.38; C -2.74 -0.65 3.39; Al -1.45 3.35 -2.66; Al 1.46 3.35 -2.66; C 3.03 -0.65 3.39; Al -4.29 1.77 -0.19; C -0.58 3.09 3.42; Al 4.29 1.77 -0.20; C 0.86 3.09 3.42; C -2.74 1.84 3.41; C -1.30 -3.15 3.41; C -3.47 0.60 3.40; Al 0.01 -4.11 -2.69; C 1.58 -3.15 3.41; C 3.03 1.84 3.41; C 3.75 0.60 3.40; C -3.47 -1.91 3.40; Al -1.43 0.03 -5.05; Al 1.44 0.02 -5.05; Al -4.34 -1.65 -2.62; Al 4.36 -1.65 -2.62; C -2.74 -3.15 3.41; C 3.75 -1.91 3.40; C 3.02 -3.15 3.41; C -0.58 -4.40 3.42; Al 0.01 2.51 -5.02; Sc 0.01 -2.48 -5.06; C 0.86 -4.40 3.42; Al -5.69 -0.71 -0.17; Al 5.70 -0.71 -0.17; C -4.91 0.59 3.41; C 5.19 0.59 3.41; C -4.91 -1.90 3.41; Al -2.88 -2.47 -5.05; Al 2.89 -2.47 -5.05; Sc -2.88 2.52 -5.05; Sc 2.89 2.52 -5.04; Sc -5.75 0.85 -2.74; Sc 5.77 0.85 -2.73; C 5.19 -1.90 3.41; C -5.63 -0.65 3.42; Al -4.31 0.02 -5.05; Al 4.33 0.02 -5.05; C 0.01 -0.83 6.75; C 0.73 0.42 6.75; C 5.91 -0.65 3.41; C -1.43 -0.83 6.73; C 0.01 1.67 6.75; C -2.15 0.42 6.73; C -1.43 1.67 6.75; C 0.73 -2.07 6.76; C 2.18 0.42 6.76; C -2.15 -2.07 6.73; C 2.90 -0.83 6.75; C 2.18 -2.07 6.76; C 0.73 2.92 6.76; Al 0.01 -0.81 -7.41; C 0.01 -3.32 6.76; C 2.90 1.67 6.76; C -3.59 0.42 6.73; C -1.43 -3.32 6.75; C -2.15 2.92 6.76; C 2.18 2.92 6.76; Al -1.43 1.68 -7.41; Al 1.45 1.68 -7.40; C -7.07 -0.65 3.43; C -3.59 -2.07 6.73; C 0.01 4.17 6.76; Sc -2.88 -0.82 -7.42; Sc 2.90 -0.82 -7.42; C -4.31 -0.83 6.73; C 4.34 -0.82 6.76; C 7.35 -0.65 3.42; C -4.32 1.67 6.75; C -3.59 2.92 6.76; C 4.34 1.67 6.75; Al -1.43 -3.31 -7.41; Al 1.45 -3.31 -7.41; C 5.06 0.42 6.75; Sc 0.01 4.17 -7.41; Al -4.31 1.68 -7.42; Al 4.33 1.68 -7.42; Al -7.20 0.02 -5.06; Al 7.22 0.02 -5.06; C -5.76 -0.82 6.75; C -5.76 1.67 6.75; C -6.48 0.42 6.75; C 6.50 0.42 6.75; Al -5.76 -0.82 -7.42; Al 5.78 -0.82 -7.42; Sc 0.01 0.85 -9.74; C 7.23 -0.82 6.76; Al -1.45 -1.64 -9.81; Al 1.48 -1.64 -9.81; Al -2.87 0.82 -9.81; Al 2.90 0.82 -9.81; C -7.92 0.42 6.76; Al -1.41 3.36 -9.81; Al 1.48 -0.01 10.36; Al 1.43 3.36 -9.81; Al -1.46 -0.01 10.37; Al 0.01 -4.18 -9.81; Al 0.01 2.53 10.36; Sc 0.01 -2.49 10.50; Al -4.30 -1.64 -9.81; Al 4.32 -1.64 -9.81; Al 2.90 -2.46 10.36; Al -2.87 -2.46 10.37; Sc -2.87 2.51 10.50; Sc 2.90 2.51 10.50; Al -4.29 -0.01 10.37; Al 4.32 -0.01 10.36; Sc -5.76 0.85 -9.75; Sc 5.78 0.85 -9.75; Al -7.23 -0.01 10.36; Al 7.25 -0.01 10.36"}, "run_times": ["r²SCAN+rVV10 stresses of the perfect crystal, for its lattice, in the DFT code (4 atoms): 7 s on 16 vCPUs (AMD EPYC).", "relaxations with the learned potential PET-MAD, which propose the guest's sites, 3 runs (108 to 136 atoms): 82 to 169 s each on 16 vCPUs (AMD EPYC, Intel Xeon).", "r²SCAN+rVV10 relaxation, 23 runs (108 to 136 atoms): 70 to 1,561 s each on 8 vCPUs (AMD EPYC, AMD EPYC 9755, Intel Xeon).", "r²SCAN+rVV10 single point, with a search for lower electronic states, in the DFT code, 2 runs (108 atoms): 291 to 335 s each on 8 vCPUs (AMD EPYC).", "rev-vdW-DF2 stresses of the perfect crystal, for its lattice, in the DFT code (4 atoms): 7 s on 16 vCPUs (AMD EPYC).", "rev-vdW-DF2 single point, with a search for lower electronic states, in the DFT code, 2 runs (108 atoms): 254 to 263 s each on 8 vCPUs (Intel Xeon).", "RPBE+D4 stresses of the perfect crystal, for its lattice, in the DFT code (4 atoms): 8 s on 16 vCPUs (AMD EPYC).", "RPBE+D4 single point, with a search for lower electronic states, in the DFT code, 2 runs (108 atoms): 75 to 109 s each on 8 vCPUs (AMD EPYC).", "r²SCAN+rVV10 single point, with a search for lower electronic states, in the DFT code, 2 runs (136 atoms): 21 to 27 s each on one H200.", "r²SCAN+rVV10 single point, with a search for lower electronic states, in the DFT code, 7 runs (136 atoms): 207 to 491 s each on 16 vCPUs (AMD EPYC, Intel Xeon).", "rev-vdW-DF2 single point, with a search for lower electronic states, in the DFT code, 2 runs (136 atoms): 120 to 196 s each on 16 vCPUs (AMD EPYC, Intel Xeon).", "rev-vdW-DF2 single point, with a search for lower electronic states, in the DFT code, 2 runs (136 atoms): 15 to 18 s each on one H200.", "RPBE+D4 single point, with a search for lower electronic states, in the DFT code, 2 runs (136 atoms): 112 to 173 s each on 16 vCPUs (Intel Xeon).", "RPBE+D4 single point, with a search for lower electronic states, in the DFT code, 2 runs (136 atoms): 15 to 17 s each on one H200.", "r²SCAN+rVV10 single point, with a search for lower electronic states, in the DFT code (136 atoms): 30 s on one H100.", "rev-vdW-DF2 single point, with a search for lower electronic states, in the DFT code (136 atoms): 21 s on one H100.", "RPBE+D4 single point, with a search for lower electronic states, in the DFT code (136 atoms): 20 s on one H100."]}